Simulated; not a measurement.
{"formula": "Ba6Ca2RuIr3O18", "space_group": "Cm", "property": "phonon spectrum", "method": {"name": "harmonic phonons by finite displacements in r²SCAN", "program": "The DFT code for the forces and phonopy 4.13 for the interpolation, with our own scripts for the force constants and sums", "known_error": "In our tests on crystals that r²SCAN makes magnetic metals, the highest optical frequency at Γ, without any longitudinal shift, was typically 4% from the measured one and at worst 19% (12 crystals), but it gave a stable ferromagnet (hcp Co) a large imaginary mode in two programs."}, "notes": ["The force constants are from frozen waves at 6 distinct wavevectors, on a superlattice that is at least 11 Å across. The softest waves were calculated again with more k-points.", "The electrons are smeared by 0.15 eV, which weakens any anomaly that comes from the Fermi surface.", "The sums over the modes are given whether or not the crystal survives to each temperature, and leave out anharmonicity, thermal expansion, the electrons' part and the spins' part.", "The k-points can move a metal's low modes far: in our tests a denser mesh raised one by half in one metal, and made a large imaginary one real in another.", "The spectrum is that of this magnetic state, and weak moments that the real metal lacks could hide an instability.", "An instability that the Fermi surface causes between the calculated wavevectors could be missed, as could a weak one to a uniform strain.", "The Debye temperature is that of a Debye spectrum with the same mean frequency, and can lie far from the usual one, which rests on the sound waves.", "The dispersion's lines are in the reciprocal axes of the conventional cell, and run from Γ up to the wave that doubles the primitive cell. A point with * is interpolated, which is least sure for the lowest branches, and can make a real mode imaginary.", "Wavevectors q are in the reciprocal axes of the conventional cell.", "The values leave out spin–orbit coupling.", "The remaining notes are on the crystal's structure and ground state.", "Without a U, r²SCAN can turn an insulating oxide or halide with moments into a metal.", "The magnetic orders were compared without spin–orbit coupling, which is strong on Ru and Ir, and can change which is lowest.", "r²SCAN can give a metal moments that are too large, or that the real one lacks, and can choose the wrong order."], "caution": "Some of these results are doubtful; see the notes after them.", "structure": {"cell": {"a": 10.208, "b": 5.911, "c": 14.608, "beta": 90.75}, "sites": [["Ba", "2a", 0, 0, 0], ["Ba", "2a", 0.002, 0, 0.6707], ["Ba", "2a", 0.3294, 0, 0.4926], ["Ba", "2a", 0.3358, 0, 0.1786], ["Ba", "2a", 0.6645, 0, 0.3347], ["Ba", "2a", 0.6706, 0, 0.8349], ["Ca", "2a", 0.6663, 0, 0.5821], ["Ca", "2a", 0.6679, 0, 0.0874], ["Ru", "2a", 0.3316, 0, 0.9274], ["Ir", "2a", 0.0043, 0, 0.2491], ["Ir", "2a", 0.3381, 0, 0.7444], ["Ir", "2a", 0.9947, 0, 0.4205], ["O", "2a", 0.1556, 0, 0.3398], ["O", "2a", 0.1855, 0, 0.8274], ["O", "2a", 0.4813, 0, 0.0022], ["O", "2a", 0.4962, 0, 0.6799], ["O", "2a", 0.8358, 0, 0.4897], ["O", "2a", 0.8557, 0, 0.1672], ["O", "4b", 0.0666, 0.2305, 0.4995], ["O", "4b", 0.0853, 0.2318, 0.1758], ["O", "4b", 0.248, 0.2334, 0.9917], ["O", "4b", 0.2616, 0.2314, 0.669], ["O", "4b", 0.4093, 0.2266, 0.8371], ["O", "4b", 0.4228, 0.2628, 0.3321]], "relaxed_in": "r²SCAN", "starting_structure": "a calculated one from the Materials Project"}, "values": {"has_imaginary_modes": false, "highest_frequency_cm-1": 786, "optical_frequencies_at_gamma_cm-1": [39, 40, 50, 52, 58, 60, 64, 66, 67, 72, 76, 78, 88, 88, 93, 95, 97, 97, 100, 101, 102, 102, 103, 105, 107, 109, 116, 143, 143, 153, 161, 174, 175, 203, 216, 221, 229, 232, 234, 256, 268, 269, 272, 275, 280, 281, 282, 289, 291, 298, 298, 303, 307, 315, 319, 320, 328, 328, 333, 352, 357, 361, 376, 396, 405, 409, 416, 420, 484, 510, 515, 533, 545, 581, 596, 601, 610, 612, 619, 628, 645, 657, 659, 676, 692, 781, 786], "frequencies_at_zone_boundary_cm-1": {"q = (0, 0, 1/2)": [18, 19, 23, 25, 42, 51, 55, 58, 67, 68, 69, 75, 78, 80, 82, 82, 86, 88, 89, 93, 95, 96, 97, 101, 101, 102, 103, 107, 108, 110, 147, 150, 158, 168, 171, 171, 199, 217, 219, 229, 232, 235, 256, 270, 270, 271, 274, 278, 279, 287, 290, 293, 296, 298, 303, 306, 316, 316, 320, 327, 331, 332, 354, 357, 361, 373, 396, 405, 409, 416, 420, 484, 510, 516, 533, 545, 581, 596, 601, 611, 612, 617, 627, 645, 657, 659, 678, 691, 782, 785], "q = (1, 0, 1/2)": [53, 59, 61, 63, 66, 69, 70, 70, 72, 74, 78, 80, 83, 84, 86, 86, 87, 87, 90, 93, 96, 103, 106, 110, 111, 118, 127, 132, 138, 145, 149, 150, 173, 192, 199, 204, 205, 221, 225, 233, 236, 241, 245, 250, 265, 266, 273, 280, 280, 285, 287, 292, 292, 302, 306, 312, 318, 319, 326, 332, 338, 351, 361, 362, 372, 384, 393, 405, 415, 425, 430, 460, 511, 531, 536, 542, 560, 590, 591, 608, 616, 631, 646, 650, 651, 656, 684, 707, 746, 757], "q = (1, 0, 0)": [54, 58, 59, 64, 65, 68, 69, 70, 76, 76, 80, 80, 83, 84, 84, 85, 87, 88, 93, 97, 98, 102, 102, 108, 112, 115, 127, 129, 130, 145, 148, 159, 182, 188, 197, 201, 209, 216, 216, 233, 241, 249, 250, 250, 263, 268, 270, 273, 280, 286, 290, 291, 292, 304, 305, 310, 318, 320, 325, 328, 346, 351, 358, 363, 373, 384, 393, 405, 415, 424, 431, 460, 511, 531, 536, 542, 561, 590, 591, 608, 616, 630, 646, 650, 652, 656, 684, 707, 743, 759], "q = (1/2, 1/2, 0)": [55, 57, 60, 64, 66, 68, 70, 74, 76, 77, 78, 81, 82, 83, 85, 86, 88, 89, 91, 95, 98, 100, 105, 108, 114, 117, 126, 129, 131, 145, 148, 161, 184, 185, 199, 203, 208, 213, 218, 228, 245, 249, 255, 261, 264, 268, 269, 271, 277, 280, 288, 291, 297, 301, 310, 312, 315, 318, 322, 325, 340, 350, 355, 358, 374, 381, 399, 407, 413, 424, 426, 458, 503, 527, 533, 545, 567, 585, 589, 601, 618, 630, 640, 644, 656, 657, 678, 703, 747, 762], "q = (1/2, 1/2, 1/2)": [55, 58, 60, 63, 66, 68, 68, 74, 76, 77, 78, 80, 82, 82, 84, 85, 88, 89, 90, 91, 98, 99, 109, 111, 112, 119, 126, 133, 135, 144, 147, 154, 175, 189, 200, 204, 206, 219, 223, 233, 238, 241, 251, 262, 263, 268, 273, 275, 280, 282, 286, 292, 298, 300, 306, 311, 316, 318, 323, 327, 338, 345, 359, 364, 369, 381, 399, 406, 413, 422, 428, 458, 503, 527, 533, 545, 567, 585, 589, 600, 618, 634, 641, 644, 651, 658, 678, 703, 752, 759]}, "dispersion_cm-1": {"(ζ, 0, 0)": {"ζ = 0": [0, 0, 0, 39, 40, 50, 52, 58, 60, 64, 66, 67, 72, 76, 78, 87, 88, 93, 95, 97, 97, 100, 101, 101, 102, 103, 105, 107, 109, 116, 143, 143, 153, 161, 174, 175, 203, 216, 221, 229, 232, 234, 256, 268, 269, 272, 275, 280, 281, 282, 289, 291, 298, 298, 303, 307, 315, 319, 320, 327, 328, 333, 352, 357, 361, 376, 396, 405, 409, 416, 419, 484, 510, 515, 533, 545, 581, 596, 601, 610, 612, 619, 628, 645, 657, 659, 676, 692, 781, 786], "ζ = 1/2*": [32, 44, 52, 57, 60, 62, 65, 67, 70, 72, 75, 78, 82, 84, 87, 88, 90, 92, 95, 96, 96, 100, 101, 104, 104, 108, 111, 111, 119, 124, 153, 154, 166, 176, 181, 194, 209, 211, 214, 231, 237, 239, 254, 257, 269, 272, 274, 277, 277, 286, 289, 294, 296, 299, 308, 311, 312, 314, 317, 327, 341, 348, 354, 358, 369, 379, 394, 406, 415, 415, 423, 473, 510, 523, 532, 543, 573, 594, 595, 610, 612, 623, 639, 646, 657, 663, 677, 692, 764, 774], "ζ = 1": [54, 58, 59, 64, 65, 68, 69, 70, 76, 76, 80, 80, 83, 84, 84, 85, 87, 88, 93, 97, 98, 102, 102, 108, 112, 115, 127, 129, 130, 145, 148, 159, 182, 188, 197, 201, 209, 216, 216, 233, 241, 249, 250, 250, 263, 268, 270, 273, 280, 286, 290, 291, 292, 304, 305, 310, 318, 320, 325, 328, 346, 351, 358, 363, 373, 384, 393, 405, 415, 424, 431, 460, 511, 531, 536, 542, 561, 590, 591, 608, 616, 630, 646, 650, 652, 656, 684, 707, 743, 759]}, "(0, ζ, 0)": {"ζ = 0": [0, 0, 0, 39, 40, 50, 52, 58, 60, 64, 66, 67, 72, 76, 78, 87, 88, 93, 95, 97, 97, 100, 101, 101, 102, 103, 105, 107, 109, 116, 143, 143, 153, 161, 174, 175, 203, 216, 221, 229, 232, 234, 256, 268, 269, 272, 275, 280, 281, 282, 289, 291, 298, 298, 303, 307, 315, 319, 320, 327, 328, 333, 352, 357, 361, 376, 396, 405, 409, 416, 419, 484, 510, 515, 533, 545, 581, 596, 601, 610, 612, 619, 628, 645, 657, 659, 676, 692, 781, 786], "ζ = 1/2*": [53, 55, 61, 61, 64, 67, 69, 74, 76, 76, 79, 81, 82, 85, 87, 87, 91, 92, 92, 95, 101, 105, 108, 110, 114, 118, 121, 129, 133, 138, 147, 163, 180, 186, 197, 203, 206, 208, 218, 232, 240, 252, 256, 261, 266, 270, 270, 271, 276, 287, 288, 294, 297, 303, 307, 311, 313, 315, 318, 325, 339, 345, 355, 363, 375, 379, 400, 407, 414, 423, 427, 458, 506, 526, 529, 547, 568, 584, 589, 600, 624, 632, 635, 642, 658, 661, 676, 699, 749, 762], "ζ = 1": [54, 58, 59, 64, 65, 68, 69, 70, 76, 76, 80, 80, 83, 84, 84, 85, 87, 88, 93, 97, 98, 102, 102, 108, 112, 115, 127, 129, 130, 145, 148, 159, 182, 188, 197, 201, 209, 216, 216, 233, 241, 249, 250, 250, 263, 268, 270, 273, 280, 286, 290, 291, 292, 304, 305, 310, 318, 320, 325, 328, 346, 351, 358, 363, 373, 384, 393, 405, 415, 424, 431, 460, 511, 531, 536, 542, 561, 590, 591, 608, 616, 630, 646, 650, 652, 656, 684, 707, 743, 759]}, "(0, 0, ζ)": {"ζ = 0": [0, 0, 0, 39, 40, 50, 52, 58, 60, 64, 66, 67, 72, 76, 78, 87, 88, 93, 95, 97, 97, 100, 101, 101, 102, 103, 105, 107, 109, 116, 143, 143, 153, 161, 174, 175, 203, 216, 221, 229, 232, 234, 256, 268, 269, 272, 275, 280, 281, 282, 289, 291, 298, 298, 303, 307, 315, 319, 320, 327, 328, 333, 352, 357, 361, 376, 396, 405, 409, 416, 419, 484, 510, 515, 533, 545, 581, 596, 601, 610, 612, 619, 628, 645, 657, 659, 676, 692, 781, 786], "ζ = 1/4*": [7, 10, 26, 34, 34, 53, 53, 58, 64, 66, 67, 68, 74, 76, 81, 86, 88, 93, 95, 96, 97, 97, 99, 101, 102, 102, 103, 105, 109, 113, 145, 146, 156, 165, 172, 173, 201, 216, 220, 229, 232, 234, 256, 269, 269, 272, 274, 279, 280, 285, 289, 292, 298, 298, 303, 306, 315, 318, 320, 328, 329, 332, 353, 357, 361, 375, 396, 405, 409, 416, 420, 484, 510, 516, 533, 545, 581, 596, 601, 611, 612, 618, 627, 645, 657, 659, 677, 692, 781, 786], "ζ = 1/2": [18, 19, 23, 25, 42, 51, 55, 58, 67, 68, 69, 75, 78, 80, 82, 82, 86, 88, 89, 93, 95, 96, 97, 101, 101, 102, 103, 107, 108, 110, 147, 150, 158, 168, 171, 171, 199, 217, 219, 229, 232, 235, 256, 270, 270, 271, 274, 278, 279, 287, 290, 293, 296, 298, 303, 306, 316, 316, 320, 327, 331, 332, 354, 357, 361, 373, 396, 405, 409, 416, 420, 484, 510, 516, 533, 545, 581, 596, 601, 611, 612, 617, 627, 645, 657, 659, 678, 691, 782, 785]}}, "density_of_states": {"bin_width_cm-1": 40, "percent_of_modes": [1, 12, 17, 5, 4, 6, 9, 11, 5, 4, 5, 1, 1, 3, 3, 4, 5, 1, 1, 1]}, "mean_frequency_cm-1": 290, "mean_frequency_by_element_cm-1": {"Ba": 82, "Ca": 271, "Ru": 248, "Ir": 195, "O": 380}, "debye_temperature_of_the_mean_frequency_K": 557, "widest_gap_cm-1": 35, "branch_groups": [{"branches": 66, "range_cm-1": [0, 384], "kinetic_energy_percent": {"O": 48, "Ba": 27, "Ir": 12}}, {"branches": 5, "range_cm-1": [393, 431], "kinetic_energy_percent": {"O": 96}}, {"branches": 1, "range_cm-1": [454, 484], "kinetic_energy_percent": {"O": 85}}, {"branches": 4, "range_cm-1": [503, 547], "kinetic_energy_percent": {"O": 91}}, {"branches": 10, "range_cm-1": [560, 665], "kinetic_energy_percent": {"O": 93}}, {"branches": 2, "range_cm-1": [673, 707], "kinetic_energy_percent": {"O": 96}}, {"branches": 2, "range_cm-1": [742, 786], "kinetic_energy_percent": {"O": 95}}], "zero_point_energy_meV_per_atom": 54.0, "vibrational_free_energy_meV_per_atom": {"50 K": 53, "100 K": 50, "200 K": 36, "298 K": 13, "600 K": -95, "1000 K": -295}, "vibrational_entropy_J_per_K_mol_atoms": {"50 K": 3.1, "100 K": 8.7, "200 K": 18.5, "298 K": 26.0, "600 K": 41.6, "1000 K": 53.9}, "isochoric_heat_capacity_J_per_K_mol_atoms": {"50 K": 5.6, "100 K": 10.9, "200 K": 17.3, "298 K": 20.5, "600 K": 23.6, "1000 K": 24.4}, "isochoric_specific_heat_at_298_K_J_per_g_K": 0.329, "mean_on_site_force_constant_N_per_m": {"Ba": 64, "Ca": 183, "Ru": 548, "Ir": 708, "O": 170}, "rms_displacement_along_one_axis_at_298_K_Å": {"Ba": 0.103, "Ca": 0.074, "Ru": 0.07, "Ir": 0.068, "O": 0.108}, "rms_displacement_along_one_axis_at_0_K_Å": {"Ba": 0.041, "Ca": 0.042, "Ru": 0.032, "Ir": 0.027, "O": 0.063}, "rms_displacement_by_axis_at_298_K_Å": {"Ba": {"a": 0.098, "b": 0.096, "c": 0.115}, "Ca": {"a": 0.073, "b": 0.073, "c": 0.076}, "Ru": {"a": 0.069, "b": 0.068, "c": 0.074}, "Ir": {"a": 0.067, "b": 0.066, "c": 0.071}, "O": {"a": 0.108, "b": 0.109, "c": 0.108}}}, "ground_state": {"method": "r²SCAN", "program": "dft", "energy_above_hull_meV_per_atom": 8, "magnetic_order": "antiferromagnetic"}, "notes_on_the_results": {"notes": ["The zone's boundary is listed only where a wave doubles the cell. The softest mode there has 40% of its kinetic energy on Ba, 25% on Ir and 24% on O, and moves the atoms mostly along b. O moves furthest.", "It's calculated as a metal, without LO–TO splitting, so if the real crystal has a gap, the top of each band of modes may be too low.", "The forces are those of its calculated antiferromagnetic order at 0 K.", "The remaining notes are on the crystal's structure and ground state.", "The crystal's relaxation began in space group P3m1 with 30 atoms in the primitive cell, and didn't keep that symmetry.", "Against the structure on which the magnetic orders were first compared, the lowest one's relaxation shifts atoms by up to 0.15 Å.", "Spin–orbit coupling takes the ground state's density of states at the Fermi level from 0.22 to 0.34 per eV per atom."]}, "run_times": {"this_property": ["r²SCAN single point, 307 runs (spin-polarised): from 3.0 min (60 atoms, 64 k-points) to 37 min (120 atoms, 60 k-points) on 16 vCPUs, summing to 57 h.", "r²SCAN single point, 199 runs (120 atoms, spin-polarised): from 5.8 min (32 k-points) to 20 min (60 k-points) on 32 vCPUs, summing to 31 h.", "phonopy, phonon spectrum and thermal properties from given force constants (30 atoms): 3 s on 4 vCPUs (AMD EPYC).", "phonopy, phonon density of states from given force constants (30 atoms): 2 s on 4 vCPUs (AMD EPYC).", "phonopy, phonon dispersion from given force constants (30 atoms): 2 s on 4 vCPUs (AMD EPYC).", "Together these used 1900 vCPU-hours."]}}